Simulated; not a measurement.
{"formula": "RuGe", "space_group": "P2_13", "property": "point defect", "of": {"defect": "P on Ge's site"}, "method": {"name": "r²SCAN supercell at one k-point, searched from several starting structures in PBEsol, corrected for its size, and set against HSE06's band edges", "program": "VASP 6.6.1, with our DFT code for the band edges and the permittivity, and pydefect 0.10.1 for the correction", "known_error": "Twenty donors' levels were 0.15 eV from measured ones on average, but the seven deeper than 0.1 eV were 0.4 off and the worst 1.4; formation energies were 0.5 eV off for Schottky and Frenkel pairs, nearly all in halides, and a like calculation of neutral oxygen vacancies was 0.8 eV off."}, "notes": ["Charges from +1 to −1 were calculated, in a supercell of 64 atoms whose images lie 9.7 Å apart. There, at one mean-value k-point, away from Γ, VASP relaxed eight defect structures with PBEsol, and then, with r²SCAN, the best at each charge that the defect held. A relaxation stops, often at its first step in the second functional, once it is predicted to gain under 4 meV more in the first or 8 meV in the second, and that gain is counted. One that runs out of steps may have up to 50 meV left. The size correction (after Kumagai and Oba) uses a static permittivity of 54, from our DFT code's perturbation theory with r²SCAN. That functional gives this crystal a direct gap of only 0.29 eV, so the permittivity is a rough one, from a coarse k-mesh that avoids the points of high symmetry.", "Only the nearest neighbours are listed, so longer bonds may be left out.", "The remaining notes are on the crystal's structure and ground state.", "In an intermetallic compound, boride, carbide or silicide of a transition metal, the gap in r²SCAN can be too wide as well as too narrow."], "caution": "Some of these results are doubtful; see the notes after them.", "structure": {"cell": {"a": 4.854}, "sites": [["Ru", "4a", 0.3727, 0.3727, 0.3727], ["Ge", "4a", 0.6639, 0.6639, 0.6639]], "relaxed_in": "r²SCAN", "starting_structure": "a calculated one from the Materials Project"}, "values": {"host_band_gap_eV": 0.61, "stable_charges": [1, 0], "further_charges_may_be_stable": true, "transition_levels": [{"charges": "+1/0", "above_valence_band_eV": null, "below_conduction_band_eV": null}], "formation_energy_with_fermi_level_at_valence_band_top_eV": {"+1": 0.18, "0": null}, "formation_energy_with_fermi_level_in_mid_gap_eV": 0.48, "growth_for_these_energies": {"favours_the_defect": "most", "chemical_potentials_from_elements_at_0_K_eV": {"P": -1.39, "Ge": -0.54}, "in_equilibrium_with": ["the phases into which the crystal would decompose, in its place", "solid Ru₂Ge₃ from the Materials Project", "solid Ru₃P₂ from Alexandria"]}}, "ground_state": {"method": "r²SCAN", "program": "our DFT code", "energy_above_hull_meV_per_atom": 7, "magnetic_order": "none"}, "notes_on_the_results": {"notes": ["Aligned by the mean electrostatic potential, HSE06's valence-band top lies 0.24 eV below r²SCAN's, and its conduction-band bottom 0.19 eV above r²SCAN's, whose gap is 0.19 eV with the supercell's settings. Unless it is said below, a deep level stays put while those edges move, so its depth changes by that edge's shift.", "The level (+1/0) isn't settled: at a charge of 0, no state was found that holds its electron, but with a calculated band mass of 20 free-electron masses that would be bound too tightly for a hydrogen-like model. It isn't known whether the defect can turn negative.", "At a charge of +1, it has 7 Ru at 2.33 to 2.84 Å, where Ge had 7 Ru at 2.45 to 2.80 Å.", "These energies put the crystal 7 meV per atom above its competing phases of other formulas, which is within the functional's error, so it is taken as level with them, which narrows the chemical potentials' range or fixes them.", "These further numbers aren't settled. With a calculated band mass of 20 free-electron masses, a hydrogen-like model would bind the electron at a charge of 0 by roughly 0.092 eV, though it doesn't hold for so tight an orbit.", "These numbers aren't settled, and are only for information. With the Fermi level at the valence-band top, the formation energy came out at 0.75 eV or less at a charge of 0. A bound isn't a run's energy, but that of the next charge with a weakly bound carrier added.", "The remaining notes are on the crystal's structure and ground state.", "Learned potentials relaxed some other structures of this formula and put them higher, and DFT didn't calculate them, so one may still be lower."]}, "run_times": {"this_property": ["Our DFT code, r²SCAN single point (8 atoms, 5×5×5 k-mesh): 4 s on 4 vCPUs (AMD EPYC 9R45).", "Our DFT code, HSE06 single point with band energies, 4 runs (8 atoms, 128 k-points): from 33 s (bands at 2 k-points) to 2.5 min (bands at 15 k-points) on 16 vCPUs (AMD EPYC), summing to 7.3 min.", "Our DFT code, r²SCAN single point with band energies (8 atoms, 250 k-points, bands at 4 k-points): 8 s on 4 vCPUs (AMD EPYC).", "Our DFT code, r²SCAN DFPT permittivity and Born charges with their ground state (8 atoms, 5×5×5 k-mesh): 4.9 min on 4 vCPUs (AMD EPYC).", "Our DFT code, r²SCAN DFPT Γ-point phonons with their ground state (8 atoms, 5×5×5 k-mesh): 17 min on 4 vCPUs (AMD EPYC).", "pydefect, finite-size charge corrections, 7 runs: 2 to 3 s each on 4 vCPUs, summing to 18 s.", "Its runs, timed or not, include those on the perfect crystal, and any on an element, but not those behind its hull of competing phases."]}}